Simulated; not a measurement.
{"formula": "CuNiPt2O6", "space_group": "Cmmm", "property": "effective masses", "method": {"name": "r²SCAN+U without spin–orbit coupling or phonons, as the bare bands' conductivity masses, averaged over each edge's carriers at 300 K", "program": "The DFT code and BoltzTraP2 26.3.1"}, "notes": ["A carrier's mass is the harmonic mean over directions.", "The distance to the next band is the least at one k-point, among the states within 0.1 eV of the edge.", "The masses are averaged over magnetic domains.", "Spin–orbit coupling on its heavy atoms can change the masses markedly.", "The moments are held in their order, which a real crystal may have lost at 300 K. Another order, even of nearly the same energy, can halve or double a heavy mass.", "These masses can depend strongly on the U, and with the same U two codes differed by a quarter in one of our tests. Real carriers in such a crystal may hop as small polarons, which are left out.", "The remaining notes are on the crystal's structure and ground state.", "r²SCAN binds monovalent Cu in oxides too weakly against divalent Cu and the metal, by about 0.1 eV for each Cu atom in our test against measurement. So it makes Cu₂O unstable against CuO and Cu, though the real one is stable.", "r²SCAN+U can choose the wrong magnetic order, or give one to a crystal that really has none."], "caution": "Some of these results are doubtful; see the notes after them.", "structure": {"cell": {"a": 6.961, "b": 9.735, "c": 3.11}, "sites": [["Cu", "2a", 0, 0, 0], ["Ni", "2b", 0.5, 0, 0], ["Pt", "4f", 0.25, 0.25, 0.5], ["O", "4j", 0, 0.1416, 0.5], ["O", "8p", 0.194, 0.3733, 0]], "relaxed_in": "r²SCAN+U (U = 2.4 eV on Ni)", "starting_structure": "a calculated one from the Open Quantum Materials Database"}, "values": {"electron_mass_mₑ": 3.8, "electron_masses_by_direction_mₑ": {"along a": 3.1, "along b": 3.1, "along c": 6.4}, "electron_density_of_states_mass_mₑ": 4.2, "effective_density_of_conduction_states_at_300_K_per_cm3": 2.2e+20, "distance_to_the_next_conduction_band_of_its_spin_eV": 1.03, "hole_mass_mₑ": 2.0, "hole_masses_by_direction_mₑ": {"along c": 0.81, "along b": 5.6, "along a": 9.5}, "hole_density_of_states_mass_mₑ": 2.8, "effective_density_of_valence_states_at_300_K_per_cm3": 1.2e+20, "distance_to_the_next_valence_band_of_its_spin_eV": 0.07}, "ground_state": {"method": "r²SCAN+U", "program": "dft", "energy_above_hull_meV_per_atom": 46, "magnetic_order": "antiferromagnetic"}, "notes_on_the_results": {"notes": ["The gap of these bands, 0.29 eV, is well under HSE06's, 2.22, but HSE06 can overstate the gaps of such compounds, so either may be the nearer.", "The magnetic cell is twice as large as the crystal's primitive cell. That folds the bands, so the next band can be the same one, brought from another wavevector.", "The remaining notes are on the crystal's structure and ground state.", "The crystal has moments on Cu, which has no U, and in our tests on such compounds so narrow a gap in r²SCAN+U was typically a seventh of HSE06's."], "on_the_method": {"known_error": "We have no test on magnets or on bands as narrow as its electrons', whose masses depend strongly on the functional and the U, and whose real carriers often hop as small polarons."}}, "run_times": {"this_property": ["r²SCAN+U single point with band energies, 5 runs (20 atoms, 512 k-points, spin-polarised): from 48 s (bands at 76 k-points) to 2.8 min (bands at 320 k-points) on 16 vCPUs (AMD EPYC), summing to 8.0 min.", "BoltzTraP2, band interpolation and Boltzmann transport (20 atoms, 10 bands, 562 irreducible k-points): 9 s on 4 vCPUs (AMD EPYC).", "Together these used 2.1 vCPU-hours."]}}